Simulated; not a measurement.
{"formula": "C15H12N6O3Zn", "space_group": "P-1", "property": "effective masses", "method": {"name": "r²SCAN+rVV10 without spin–orbit coupling or phonons, as the bare bands' conductivity masses, averaged over each edge's carriers at 300 K", "program": "The DFT code and BoltzTraP2 26.3.1"}, "notes": ["A carrier's mass is the harmonic mean over directions.", "The distance to the next band is the least at one k-point, among the states within 0.1 eV of the edge.", "A density-of-states mass gives the effective density of states at 300 K, and can lie under the conductivity mass where a band isn't parabolic.", "Values are capped at 50 mₑ. A heavier mass is only rough, and the interpolation's noise can make it far too light.", "Coordinates of k are in the reciprocal axes of the conventional cell.", "The remaining notes are on the crystal's structure and ground state.", "The gap in r²SCAN+rVV10 is typically 20 to 30% too narrow, by our tests."], "caution": "Some of these results are doubtful; see the notes after them.", "structure": {"cell": {"a": 7.541, "b": 8.86, "c": 12.232, "alpha": 86.57, "beta": 81.82, "gamma": 85.98}, "sites": [["Zn", "1a", 0, 0, 0], ["Zn", "1g", 0, 0.5, 0.5], ["C", "2i", 0.0206, 0.3777, 0.263], ["C", "2i", 0.0867, 0.1543, 0.5674], ["C", "2i", 0.1335, 0.026, 0.7401], ["C", "2i", 0.1895, 0.7111, 0.1101], ["C", "2i", 0.1602, 0.0298, 0.6247], ["C", "2i", 0.2768, 0.919, 0.5702], ["C", "2i", 0.291, 0.2364, 0.9801], ["C", "2i", 0.3445, 0.9653, 0.29], ["C", "2i", 0.3687, 0.8573, 0.4759], ["C", "2i", 0.3914, 0.418, 0.4036], ["C", "2i", 0.3921, 0.7926, 0.5789], ["C", "2i", 0.4163, 0.8558, 0.3613], ["C", "2i", 0.4274, 0.68, 0.7601], ["C", "2i", 0.4549, 0.255, 0.681], ["C", "2i", 0.4752, 0.6829, 0.645], ["O", "2i", 0.0349, 0.4994, 0.6668], ["O", "2i", 0.143, 0.172, 0.0497], ["O", "2i", 0.213, 0.8378, 0.0323], ["N", "2i", 0.0258, 0.2589, 0.5207], ["N", "2i", 0.1159, 0.0227, 0.8359], ["N", "2i", 0.2783, 0.4986, 0.4473], ["N", "2i", 0.2843, 0.0569, 0.2316], ["N", "2i", 0.3456, 0.3479, 0.7113], ["N", "2i", 0.3805, 0.6827, 0.8546], ["H", "2i", -0.0178, 0.2698, 0.3045], ["H", "2i", 0.0395, 0.6052, 0.8131], ["H", "2i", 0.0873, 0.6398, 0.0897], ["H", "2i", 0.1502, 0.4516, 0.6844], ["H", "2i", 0.1477, 0.7539, 0.1919], ["H", "2i", 0.1664, 0.3735, 0.243], ["H", "2i", 0.1877, 0.1321, 0.1185], ["H", "2i", 0.2744, 0.7954, 0.9633], ["H", "2i", 0.3165, 0.6435, 0.1101], ["H", "2i", 0.2401, 0.2936, 0.9088], ["H", "2i", 0.3501, 0.3177, 0.0256], ["H", "2i", 0.394, 0.1485, 0.9518]], "relaxed_in": "r²SCAN+rVV10", "starting_structure": "a measured one from the Crystallography Open Database"}, "values": {"electron_mass_mₑ": 11, "electron_masses_by_direction_mₑ": {"at 3° from c": 4.7, "at 24° from a": 27, "at 17° from [1−10]": "over 50"}, "electron_mass_within_layers_mₑ": 11, "electron_density_of_states_mass_mₑ": 9.0, "effective_density_of_conduction_states_at_300_K_per_cm3": 6.7e+20, "conduction_bottom_at": "zone-boundary point k = (0, 0, 0.5)", "distance_to_the_next_conduction_band_eV": 0.06, "hole_mass_mₑ": 4.3, "hole_masses_by_direction_mₑ": {"at 5° from [1−10]": 1.6, "at 14° from [110]": 14, "normal to the ab plane": 40}, "hole_mass_within_layers_mₑ": 3.2, "hole_density_of_states_mass_mₑ": 5.2, "effective_density_of_valence_states_at_300_K_per_cm3": 3e+20, "valence_top_at": "zone-boundary point k = (0, 0.5, 0.5)", "distance_to_the_next_valence_band_eV": 0.09}, "ground_state": {"method": "r²SCAN+rVV10", "program": "dft", "energy_above_hull_meV_per_atom": 384, "magnetic_order": "none"}, "notes_on_the_results": {"notes": ["Electrons, whose edge lies at the zone-boundary point k = (0, 0, 0.5): 4.73 mₑ at 3° from c, 27.0 at 24° from a and 72 at 17° from [1−10], with a harmonic mean of 11.4. Within the layers the mass runs from 5.95 mₑ at 19° from the normal to the ab plane to 61 at 3° from [1−10], with a harmonic mean of 10.8, or 10.6 with the heavier counted as 50. Their density-of-states mass, with all bands and valleys, is 8.97 mₑ. At the edge's own wavevector, the next band lies 0.24 eV higher. Among the states within 0.1 eV of the edge, that vertical distance falls to about 0.06 eV.", "The remaining notes are on the crystal's structure and ground state.", "Its volume ends 5% smaller than in the measured structure from which it began. The calculation leaves out thermal and zero-point expansion."], "on_the_method": {"known_error": "We have no test on bands as narrow as its electrons' and holes', whose masses depend strongly on the functional, and whose real carriers often hop as small polarons."}}, "run_times": {"this_property": ["r²SCAN+rVV10 single point with band energies, 5 runs (74 atoms, 12 k-points): from 18 s (bands at 37 k-points) to 1.8 min (bands at 320 k-points) on 16 vCPUs (AMD EPYC), summing to 5.6 min.", "BoltzTraP2, band interpolation and Boltzmann transport (74 atoms, 7 bands, 395 irreducible k-points): 4 s on 4 vCPUs (AMD EPYC).", "Together these used 89 vCPU-minutes."]}}